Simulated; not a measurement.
{"material": "amorphous Sn₅₆Al₃₁Mg₁₃ oxide", "family": "amorphous oxide semiconductors", "design": {"base": "Sn", "second": "Al", "second_percent": 31, "third": "Mg", "third_percent": 13, "fourth": null, "fourth_percent": 0}, "nominal_atomic_percent": {"Al": 11.42, "Mg": 4.79, "O": 63.17, "Sn": 20.63}, "method": "The learned potential PET-MAD-S 1.6 cooled 6 melts of about 102 atoms (starting temperature 3400 to 3900 K) at 75 to 85 K/ps, with its pressure corrected to DFT's, to 45% of their starting temperature, and then to 300 K in a few ps. r²SCAN+rVV10 then relaxed each glass's atoms and volume at 0 K. Springs kept the hot anions from pairing. So fast a quench leaves more disorder than a real glass has, and the composition may really crystallise or unmix. VASP then calculated the cells in r²SCAN+rVV10 at one k-point, without spin. A cell counts as relaxed if no force is over 0.15 eV/Å. A learned potential proposes how the ions follow a strain or a field, and directions in which it slides are pinned. That can leave one cell's modulus a fifth too high. The moduli are Voigt's averages, an upper bound. Neighbours are counted within 1.32 times the cation's usual distance to its three nearest anions, and their means are over the cations. The mean bond length averages each kind of bond's median. The formation energy is from the elements' crystals and molecules, whose runs had their own cutoff and k-meshes, with no correction. The electrons' responses are plain r²SCAN's. The spectrum is of independent electrons on a finer mesh, with the empty bands raised by HSE06's shift. Tauc's line is fitted where α is 30,000 to 200,000 per cm, and no gap is given where it ends well below the cells' lowest transitions. The index is at 633 nm, from ε∞ in a finite field, with that spectrum's dispersion.", "check_against_measurements": {"summary": "Against measurements on dense films and bulk glasses of oxides and oxynitrides, this method's mean error, and its root-mean-square error in a change, were: density 1% low and 5% (45 cases); Young's modulus 18% low and 21% (29 cases); index 1% high and 3% (34 cases); dielectric constant κ 3% low and 37% (76 cases); Tauc gap 13% low and 23% (31 cases, and 1 with no value). Over amorphous materials of all sorts, they were 1% high and 2% for 50 bond lengths, and 1% high and 13% for 53 coordination numbers. No formation energy or thermal conductivity was compared.", "properties": {"density": {"bar": "met", "least_change_taken_as_resolved": "12%"}, "Young's modulus": {"bar": "missed, with an error in a change of 21% (23% among films), against a bar of 11% and 64% for predicting no change", "least_change_taken_as_resolved": "26%"}, "refractive index": {"bar": "missed, with an error in a change of 4.1% among films, against a bar of 3.5% and 19% for predicting no change", "least_change_taken_as_resolved": "7%"}, "dielectric constant κ": {"bar": "missed, with an error in a change of 37% (45% among films), against a bar of 15% and 90% for predicting no change", "least_change_taken_as_resolved": "57%"}, "mean bond length": {"bar": "missed, with an error in a change of 2.7% among films, against a bar of 2% and 22% for predicting no change", "least_change_taken_as_resolved": "4%"}, "mean coordination number": {"bar": "missed, with an error in a change of 13% (15% among films), against a bar of 10% and 69% for predicting no change", "least_change_taken_as_resolved": "17%"}}}, "density_g_per_cm3": {"mean": 5.384, "standard_error": 0.052, "cells": 6}, "youngs_modulus_gpa": {"mean": 133.768, "standard_error": 5.072, "cells": 6}, "refractive_index": {"mean": 1.911, "standard_error": 0.01, "cells": 4}, "static_dielectric_constant": {"mean": 12.409, "standard_error": 0.481, "cells": 4}, "mean_coordination": {"mean": 5.369, "standard_error": 0.048, "cells": 6}, "mean_bond_length_angstrom": {"mean": 1.989, "standard_error": 0.003, "cells": 6}, "formation_energy_ev_per_atom": {"mean": -2.278, "standard_error": 0.006, "cells": 6}, "reuss_lower_bound_on_youngs_modulus_gpa": 120.848, "neighbours": {"Al": {"O": {"number": 4.8, "median_distance_angstrom": 1.823}}, "Mg": {"O": {"number": 5.241, "median_distance_angstrom": 2.045}}, "O": {"Al": {"number": 0.87, "median_distance_angstrom": 1.823}, "Mg": {"number": 0.394, "median_distance_angstrom": 2.045}, "Sn": {"number": 1.865, "median_distance_angstrom": 2.055}}, "Sn": {"O": {"number": 5.714, "median_distance_angstrom": 2.055}}}, "notes_on_the_results": {"remarks": ["HSE06's highest filled and lowest empty levels at Γ, which may be a defect's, lie 2.79, 2.95, 2.98, 3.14 eV apart in the cells. It puts the six levels on each side of the gap 1.14 eV further apart, on average, than r²SCAN does.", "No Tauc gap is given, since the fitted line ends below the cells' lowest transitions.", "The cells' own indices are 1.921, 1.925, 1.883, 1.916, and those cells' mean density is 5.341 g/cm³."]}, "run_times": ["melt and quench on the learned potential PET-MAD-S 1.6 (with VASP's single points, to correct its pressure), 6 runs (98 to 103 atoms): 2,832 to 5,328 s each on 16 vCPUs (AMD EPYC, Intel Xeon).", "r²SCAN+rVV10 relaxation in VASP, 6 runs (98 to 103 atoms): 426 to 1,554 s each on 16 vCPUs (AMD EPYC, Intel Xeon).", "r²SCAN response to a field in VASP, 4 runs (98 to 103 atoms): 1,098 to 2,413 s each on 16 vCPUs (AMD EPYC, Intel Xeon).", "r²SCAN+rVV10 force constants in VASP, 4 runs (98 to 103 atoms): 693 to 1,001 s each on 16 vCPUs (AMD EPYC).", "r²SCAN+rVV10 elastic constants in VASP, 6 runs (98 to 103 atoms): 1,275 to 1,619 s each on 16 vCPUs (AMD EPYC, Intel Xeon).", "HSE06 levels in VASP, 4 runs (98 to 103 atoms): 177 to 255 s each on 16 vCPUs (AMD EPYC, Intel Xeon).", "r²SCAN optical spectrum in VASP, 4 runs (98 to 103 atoms): 958 to 1,562 s each on 16 vCPUs (AMD EPYC, Intel Xeon)."]}